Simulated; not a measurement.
{"formula": "PrCrB4", "space_group": "Pbam", "property": "orbital make-up of the electronic states", "method": {"name": "r²SCAN, with Löwdin's projections of the states", "program": "our DFT code", "known_error": "In our tests on 61 crystals, our DFT code and VASP agreed within 0.05 eV on a centre and 1 point on a share nine times in ten, but another choice of orbitals often changes a share by 10 to 60% of itself, and typically moves a centre by 0.1 eV, or by 0.3 for an early metal's d and 0.7 for a metal's p."}, "notes": ["Our DFT code projects the states on free atoms' orbitals, made orthogonal by Löwdin's method, and our own script averages over energy, so counts and shares are approximate.", "A shell's centre is the mean energy of the middle 80% of its filled states, over all its element's atoms, and its marks are the means around their 10% and 90% points. Its count includes its share of the bonds, so a formally empty shell has one too.", "Energies are from the Fermi level, and states are counted down to −17 eV. A shell may have gaps between its marks, so its centre is a mean and needn't be a level. Weight in a distant band can pull a mark far out, and the centre too.", "Densities of states are of both spins, and are converged to about 5%, except beside narrow peaks and in dips. Those at the Fermi level are averaged over about 0.1 eV, so beside a steep edge they take in its tail.", "The rest of the states lies in shells that aren't named, such as most elements' outer s, or in no orbital, as between the atoms. Most metals' empty p shells aren't projected on, so their neighbours' counts and shares take in part of that weight.", "The d shell of Pr is wide enough to take in part of the neighbours' states, so its weight in the filled states and at the Fermi level can be too high.", "The remaining notes are on the crystal's structure and ground state.", "Pr is calculated as trivalent, with its 4f electrons held in the core, so their moment and levels are left out. Its PAW file is pslibrary's, regenerated with an added f projector that was set by agreement with VASP.", "r²SCAN can give a metal moments that are too large, or that the real one lacks, and can choose the wrong order."], "structure": {"cell": {"a": 6.087, "b": 11.78, "c": 3.59}, "sites": [["Pr", "4g", 0.1216, 0.1518, 0], ["Cr", "4g", 0.124, 0.4181, 0], ["B", "4h", 0.0249, 0.6874, 0.5], ["B", "4h", 0.1108, 0.5449, 0.5], ["B", "4h", 0.1431, 0.9671, 0.5], ["B", "4h", 0.2242, 0.8178, 0.5]], "relaxed_in": "r²SCAN", "starting_structure": "a calculated one from the Materials Project"}, "values": {"filled_shells": {"Pr 5d": {"electrons_per_atom": 2.1, "centre_eV": -3.69, "lower_mark_eV": -9.0, "upper_mark_eV": -0.9}, "Cr 3d": {"electrons_per_atom": 4.9, "centre_eV": -2.46, "lower_mark_eV": -5.8, "upper_mark_eV": -1.0}, "B 2p": {"electrons_per_atom": 2.4, "centre_eV": -3.93, "lower_mark_eV": -8.6, "upper_mark_eV": -1.6}}, "states_at_the_fermi_level_per_eV_per_atom": 0.057, "mean_states_per_eV_per_atom_in_ranges_from_the_fermi_level": {"−1.5 to 0 eV": 0.27, "−0.3 to 0 eV": 0.095, "0 to 0.3 eV": 0.055, "0 to 1.5 eV": 0.32}, "shares_at_the_fermi_level_percent": {"Cr 3d": 41, "Pr 5d": 34, "B 2p": 21, "the rest": 4}, "states_at_the_fermi_level_per_eV_per_atom_of_its_element": {"Pr 5d": 0.12, "Cr 3d": 0.14, "B 2p": 0.018}}, "ground_state": {"method": "r²SCAN", "program": "our DFT code", "energy_above_hull_meV_per_atom": 0, "magnetic_order_without_4f_moments": "antiferromagnetic"}, "notes_on_the_results": {"notes": ["Within 1.5 eV of the Fermi level the density of states, per eV and atom and averaged over about 0.1 eV, is highest (0.60) at the lower end of that range. Within 1.5 eV of the Fermi level it is lowest (0.047) at +0.05 eV."]}, "run_times": {"this_property": ["Our DFT code, r²SCAN single point with density of states (24 atoms, 180 k-points, 1,188-point k-mesh for the density of states, spin-polarised): 3.5 min on 16 vCPUs (AMD EPYC)."]}}